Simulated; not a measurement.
{"formula": "KCO2N6", "space_group": "P-1", "property": "spin–orbit splittings at the band edges", "method": {"name": "r²SCAN with spin–orbit coupling", "program": "dft", "known_error": "In our tests on 11 semiconductors with no atom heavier than tellurium, r²SCAN's split-off energies were typically 5% under the measured ones (in Carrier and Wei, arXiv:cond-mat/0403409), while its gaps are usually too narrow, and its spin splittings have had only one test against measurement (Sakano et al., arXiv:1205.3005)."}, "notes": ["The bands, and so the gap, were made self-consistent with spin–orbit coupling, with no atom moved.", "The crystal has an inversion, which with time reversal keeps every level twofold, so no band's spins are split.", "Coordinates of k are in the reciprocal axes of the conventional cell.", "The remaining notes are on the crystal's structure and ground state.", "The gap in r²SCAN is typically 20 to 30% too narrow, by our tests."], "values": {"r²SCAN_gap_without_the_coupling_eV": 3.21, "r²SCAN_gap_with_the_coupling_eV": 3.21, "valence_top_at": "zone-boundary point k = (0.5, 0, −0.5)", "conduction_bottom_at": "zone-boundary point k = (0.5, 0, −0.5)", "valence_spin_splitting_meV": 0, "valence_spin_splitting_coefficient_α_eV_Å": 0, "conduction_spin_splitting_meV": 0, "conduction_spin_splitting_coefficient_α_eV_Å": 0}, "structure": {"cell": {"a": 5.147, "b": 6.849, "c": 8.458, "alpha": 67.54, "beta": 86.07, "gamma": 71.05}, "sites": [["K", "2i", 0.0785, 0.2869, 0.3423], ["C", "2i", 0.4343, 0.9216, 0.0014], ["O", "2i", 0.3265, 0.3409, 0.6338], ["O", "2i", 0.3961, 0.8049, 0.5275], ["N", "2i", 0.1921, 0.6953, 0.0862], ["N", "2i", 0.223, 0.8598, 0.2814], ["N", "2i", 0.2703, 0.7138, 0.9338], ["N", "2i", 0.2941, 0.8243, 0.1325], ["N", "2i", 0.423, 0.8505, 0.8777], ["N", "2i", 0.4422, 0.7683, 0.3925]], "relaxed_in": "r²SCAN", "starting_structure": "a calculated one from the Materials Cloud three-dimensional crystals database, as copied in the data set Massive Atomic Diversity"}, "ground_state": {"method": "r²SCAN", "program": "dft", "energy_above_hull_meV_per_atom": 694, "magnetic_order": "none"}, "notes_on_the_results": {"notes": ["Without the coupling, neither edge is a threefold level that lies clear of the other bands, so no split-off energy is given."]}, "run_times": {"this_property": ["r²SCAN+SOC single point with band energies (20 atoms, 48 k-points, with a search for the band edges over many further k-points): 16 s on 16 vCPUs (Intel Xeon)."]}}